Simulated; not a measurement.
{"title": "Co-reactant's ligand exchange, on α-cristobalite SiO₂(101) with 4.9 single silanols per nm²: first SiMe₂(NMe₂)₂ binds at O–H and loses NMe₂ as HNMe₂; and in this step MeOH replaces the grafted group's NMe₂ with OMe, releasing HNMe₂", "sort": "co-reactant's ligand exchange", "process": "Steps of this sort occur in a co-reactant's half-cycle of atomic layer deposition. These molecules and this surface are one of many combinations that were calculated for comparison, and need not be a working process.", "equation": "O–SiMe₂(NMe₂)* + MeOH → O–SiMe₂(OMe)* + HNMe₂", "notation": "A star marks what is bound to the surface. The atoms before a grafted atom count the surface's hydrogens that its ligands have taken, and it may be bonded to more. Me is methyl and NMe₂ is dimethylamido.", "surface": "α-cristobalite SiO₂(101) with 4.9 single silanols per nm², carrying the product of O–H* + SiMe₂(NMe₂)₂ → O–SiMe₂(NMe₂)* + HNMe₂. Its Si atom is bonded to one O of the face's own", "molecules": ["SiMe₂(NMe₂)₂, bis(dimethylamino)dimethylsilane", "MeOH, methanol", "HNMe₂, dimethylamine"], "series": [{"series": "on α-cristobalite SiO₂(101) with 4.9 single silanols per nm²: first a precursor of Si binds at O–H and loses NMe₂ as HNMe₂; and in this step MeOH replaces the grafted group's NMe₂ with OMe, releasing HNMe₂", "what_changes": "the rest of the precursor", "here": "SiMe₂(NMe₂)₂"}, {"series": "on α-cristobalite SiO₂(101) with 4.9 single silanols per nm²: first SiMe₂(NMe₂)₂ binds at O–H and loses NMe₂ as HNMe₂; and in this step HY replaces the grafted group's NMe₂ with Y, releasing HNMe₂", "what_changes": "the molecule HY", "here": "MeOH"}], "method": {"slab": "The slab was cut from the bulk crystal, with two sheets of tetrahedra. Its lowest layers are held at the bulk's places, and their cut bonds are capped with H. Its top was annealed with the learned potential PET-MAD-S 1.6, and r²SCAN+rVV10 then chose among several forms. The cell has r²SCAN+rVV10's own lattice constants. For this record DFT relaxed all but the 40 held atoms of the slab's 129 (Si₃₃C₄H₂₇NO₆₄), in a periodic cell of 12.86 by 12.86 Å at 99° (1.63 nm²) that is 27.5 Å high.", "dft": "Plane-wave PAW DFT in our DFT code, with a cutoff of 540 eV (around which the plane waves fade out), the Γ point alone, Gaussian smearing of 0.01 eV and a dipole correction. Each gas is one molecule in a box, at the same cutoff. Structures were converged on r²SCAN+rVV10's own forces, to 0.03 eV/Å unless a doubt says otherwise, by our optimiser, in which a learned potential only chooses the next point. Each energy is then a single point with a search for lower electronic states, magnetic ones included. The values in HSE06-D3(BJ), rev-vdW-DF2, RPBE and ωB97M-V are such single points on r²SCAN+rVV10's structures, and not those methods' own minima or saddles. RPBE has no dispersion term, so can put a state that dispersion binds, as it does a large adsorbed molecule, far too high.", "search": "Paths were searched with the potential PET-MAD (PET-MAD-S 1.6, learned from r²SCAN without spin), with D3(BJ) added. From 3 choices of reacting atoms it relaxed 233 poses with the bonds half made, tried to climb from 33 of them to saddles, and drove the bonds from 20 other starts, and found 33 paths, repeats included. The choices were of these sorts: at the grafted Si, with the molecule's hydrogen going straight to the NMe₂; at the grafted Si, with the molecule's proton passed on by an OH bonded to one Si. A second learned potential made 148 further searches for saddles and relaxed 200 poses of the adsorbed gas. The path that is given began as the second potential's proposal. 5 of the lowest paths were then tried in DFT. The record gives one that runs downhill from the gas if there is one, and otherwise the lowest, preferring those without side reactions. Each saddle has a negative curvature in DFT, and was followed down on both sides. A lower path, or another reaction altogether, may exist. Any barrier between the gas and the path's start wasn't searched for in DFT.", "clusters": "A value “on a cluster” is the slab's in ωB97M-V, plus the named method's less ωB97M-V's on C5H21NO3Si2, which is cut from each structure around the reacting atoms, with H on its 4 cut bonds. A gas is its own cluster. Those runs are our DFT code's, all-electron and scalar-relativistic, with the functionals in x2c-TZVPPall with added diffuse functions, and with no counterpoise correction. CCSD(T) is on restricted Hartree–Fock orbitals, with a frozen core and frozen natural orbitals, in x2c-TZVPPall, and MP2 adds the step to x2c-QZVPPall with diffuse functions, without extrapolating. Whatever the cluster leaves out, such as most of a molecule's binding by dispersion, stays the hybrid's. As a test of the cut, the change from r²SCAN+rVV10 to ωB97M-V in the barrier differs by 0.13 eV between cluster and slab, or 11% of that value.", "zero_point_terms": "They are harmonic, from the vibrations of 13 atoms at and around the reacting bonds, with all the others held. Each is for r²SCAN+rVV10's own states, and needn't suit a method whose value is between others. None is given for a value whose free molecule isn't wholly among those atoms.", "warnings": "The optimiser's points go through the program's interface for dynamics, which can warn of a trajectory's energy whenever the search jumps to an unrelated structure. A real change of electronic state at a given structure shows against its single point, and is then listed as a doubt."}, "known_errors": ["This sort of step missed our check against measurements. Against 4 measured apparent activation energies, of silanes with silica's OH and of water with Al–CH₃, with zero-point terms added, r²SCAN+rVV10 was off by 0.27 eV on average (31% of their mean size), and too low in 2. On the same structures the error was 0.26 eV (30%) in HSE06-D3(BJ), 0.28 eV (33%) in rev-vdW-DF2, 0.48 eV (56%) in RPBE. Of 5 differences over 0.3 eV between those cases, r²SCAN+rVV10 had the right sign in 3, and was off by 0.45 eV (55%) on average. One reference was measured in supercritical CO₂, and one is our slope through two measured rates. No barrier of a metal precursor, or on a nitride, was checked. As a rough test of energies, one molecule's ligand exchanges in r²SCAN+rVV10 released this share of a whole cycle's measured heat, which includes the film's condensation: 72% for Al₂O₃.", "In 97 random steps of this kind, searched with one potential, a second search with twice the tries found a path more than 0.1 eV lower, or one with no barrier, in 16, where barriers averaged 0.9 eV. Three slower ones hadn't ended, and neither search can find a mechanism that wasn't among its routes.", "On our structures, mostly of non-metals, VASP's single points repeated 133 of r²SCAN+rVV10's barriers to 0.008 eV on average (1% of their mean size), and 159 reaction energies to 0.012 eV (1%). A finer k-mesh moved such values by under 0.01 eV on average (under 1%), and by 0.17 eV at most.", "Energies are electronic ones, extrapolated to no smearing, with no zero-point, thermal or entropy terms and no spin–orbit coupling. They hold for this slab and coverage, and the slab's size wasn't varied for this case."], "doubts": ["Some of these results are doubtful; see the notes after them."], "reacting_bonds": {"site_and_mechanism": "at the grafted Si, with the molecule's proton passed on by an OH bonded to one Si", "bonds_to_form": ["Si112–O131", "H135–O106", "H109–N122"], "bonds_to_break": ["O131–H135", "O106–H109"], "bonds_free_to_break_or_stay": ["Si112–N122"]}, "outcome": "Two saddles were found on the path.", "values": [{"quantity": "barrier", "definition": "The energy of saddle 2 less that of the adsorbed complex. It's the path's largest rise from a minimum to a later saddle. The path itself starts 0.39 eV above the latter, and no barrier between those two was calculated.", "eV": {"r²SCAN+rVV10": 1.19, "CCSD(T) on a cluster": 1.23, "HSE06-D3(BJ)": 1.39, "rev-vdW-DF2": 1.23, "RPBE": 1.61, "ωB97M-V": 1.21}, "agreement": "The slab's 4 methods with dispersion span 0.20 eV, or 17% of r²SCAN+rVV10's value.", "zero_point_term_to_add_eV": {"r²SCAN+rVV10": -0.09}}, {"quantity": "saddle's energy from the gas", "definition": "The energy of saddle 2 less that of the reactants apart. It's negative where the saddle lies below the gas's level.", "eV": {"r²SCAN+rVV10": 0.38, "CCSD(T) on a cluster": 0.47, "HSE06-D3(BJ)": 0.59, "rev-vdW-DF2": 0.48, "RPBE": 1.35, "ωB97M-V": 0.45}, "agreement": "The slab's 4 methods with dispersion agree on the sign, and span 0.21 eV, or 55% of r²SCAN+rVV10's value. RPBE, without dispersion, has the same sign as r²SCAN+rVV10."}, {"quantity": "reverse barrier", "definition": "The energy of saddle 2 less that of the path's end. It's the largest such rise on the way back from the path's end.", "eV": {"r²SCAN+rVV10": 0.11, "CCSD(T) on a cluster": 0.21, "HSE06-D3(BJ)": 0.15, "rev-vdW-DF2": 0.07, "RPBE": 0.21, "ωB97M-V": 0.19}, "agreement": "The slab's 4 methods with dispersion span 0.12 eV, or 109% of r²SCAN+rVV10's value.", "zero_point_term_to_add_eV": {"r²SCAN+rVV10": -0.12}}, {"quantity": "adsorption energy", "definition": "The energy of the adsorbed complex less that of the reactants apart. It's negative where the gas binds, before it reacts. Only places near the reacting sites were searched.", "eV": {"r²SCAN+rVV10": -0.81, "CCSD(T) on a cluster": -0.76, "HSE06-D3(BJ)": -0.8, "rev-vdW-DF2": -0.75, "RPBE": -0.26, "ωB97M-V": -0.75}, "agreement": "The slab's 4 methods with dispersion agree on the sign, and span 0.06 eV, or 7% of r²SCAN+rVV10's value. RPBE, without dispersion, has the same sign as r²SCAN+rVV10."}, {"quantity": "reaction energy", "definition": "The energy of the products apart less that of the reactants apart. It's negative where the step releases energy. The surface after was relaxed from this path's end, and may not be in its lowest form.", "eV": {"r²SCAN+rVV10": -0.3, "CCSD(T) on a cluster": -0.34, "HSE06-D3(BJ)": -0.27, "rev-vdW-DF2": -0.24, "RPBE": -0.45, "ωB97M-V": -0.34}, "agreement": "The slab's 4 methods with dispersion agree on the sign, and span 0.10 eV, or 33% of r²SCAN+rVV10's value. RPBE, without dispersion, has the same sign as r²SCAN+rVV10."}, {"quantity": "reaction energy to the lowest product found", "definition": "The same equation's energy, to the lowest product of a separate search over sites and conformers, which a learned potential proposed and DFT relaxed. No path to that product was calculated. This case's series take this value. Its route or site, before it relaxed: at the grafted Si, with the molecule's hydrogen going straight to the NMe₂. In it Si112 is bonded to O105, O131, C113 and C117; O131 is bonded to C130 and Si112.", "eV": {"r²SCAN+rVV10": -0.42, "HSE06-D3(BJ)": -0.4, "rev-vdW-DF2": -0.38, "RPBE": -0.57, "ωB97M-V": -0.44}, "agreement": "The slab's 4 methods with dispersion agree on the sign, and span 0.06 eV, or 14% of r²SCAN+rVV10's value. RPBE, without dispersion, has the same sign as r²SCAN+rVV10."}, {"quantity": "reaction energy before anything leaves", "definition": "The energy of the path's end less that of the reactants apart.", "eV": {"r²SCAN+rVV10": 0.27, "CCSD(T) on a cluster": 0.26, "HSE06-D3(BJ)": 0.43, "rev-vdW-DF2": 0.41, "RPBE": 1.13, "ωB97M-V": 0.26}, "agreement": "The slab's 4 methods with dispersion agree on the sign, and span 0.17 eV, or 63% of r²SCAN+rVV10's value. RPBE, without dispersion, has the same sign as r²SCAN+rVV10."}, {"quantity": "desorption energy of what leaves", "definition": "The energy of the products apart less that of the path's end. It includes the surface's relaxation afterwards, and no barrier to it was searched for.", "eV": {"r²SCAN+rVV10": -0.57, "CCSD(T) on a cluster": -0.6, "HSE06-D3(BJ)": -0.7, "rev-vdW-DF2": -0.65, "RPBE": -1.59, "ωB97M-V": -0.6}, "agreement": "The slab's 4 methods with dispersion agree on the sign, and span 0.13 eV, or 23% of r²SCAN+rVV10's value. RPBE, without dispersion, has the same sign as r²SCAN+rVV10."}], "rate_constants": {"about": "log₁₀ of rates in s⁻¹ over one saddle at one site, by harmonic transition-state theory. Each takes its method's energies, and r²SCAN+rVV10's quantum vibrations of the atoms that the zero-point terms cover, with those under 50 cm⁻¹ raised to that. The spread is that of the methods with dispersion. It isn't the whole error, since tunnelling, other paths, anharmonic motion and the other atoms' entropy are left out. None is given where a barrier is too low for the theory, or from a molecule that the method binds by under 3kT. They haven't been checked against measurements, and aren't rates of growth or etching.", "tables": [{"of": "From the adsorbed complex over saddle 2. The molecule can desorb instead, so this doesn't rank gases by how readily they react.", "rates": [{"celsius": 100, "log10_per_second": {"r²SCAN+rVV10": -2.3, "CCSD(T) on a cluster": -2.8, "HSE06-D3(BJ)": -4.9, "rev-vdW-DF2": -2.8, "RPBE": -7.9, "ωB97M-V": -2.4}, "spread_in_decades": 2.6}, {"celsius": 200, "log10_per_second": {"r²SCAN+rVV10": 0.9, "CCSD(T) on a cluster": 0.5, "HSE06-D3(BJ)": -1.2, "rev-vdW-DF2": 0.5, "RPBE": -3.5, "ωB97M-V": 0.7}, "spread_in_decades": 2.1}, {"celsius": 300, "log10_per_second": {"r²SCAN+rVV10": 2.9, "CCSD(T) on a cluster": 2.6, "HSE06-D3(BJ)": 1.2, "rev-vdW-DF2": 2.6, "RPBE": -0.7, "ωB97M-V": 2.8}, "spread_in_decades": 1.7}, {"celsius": 400, "log10_per_second": {"r²SCAN+rVV10": 4.4, "CCSD(T) on a cluster": 4.1, "HSE06-D3(BJ)": 2.9, "rev-vdW-DF2": 4.1, "RPBE": 1.3, "ωB97M-V": 4.3}, "spread_in_decades": 1.5}]}]}, "notes": ["Where two minima follow each other on the path, the saddle between them wasn't located. They can differ in conformation or in bonding."], "states": {"about": "All of these are r²SCAN+rVV10's, unless a key names another method. An atom's number is its place in the cell, and a bonded neighbour is any atom within about 1.3 times the sum of the covalent radii, which at a saddle can be a mere contact. Energies count from the surface before the step, with any arriving gas far away. An imaginary wavenumber is from DFT's curvature along a direction that the optimiser's model gave, so its size is a lower limit. Stiff vibrations are the harmonic ones above 1300 cm⁻¹, of the atoms around the reacting bonds alone. A slab's gap and edges are those of the whole thin slab at its k-points, surface states and underside included, so they aren't the material's own. Where a molecule has no bound empty level, its LUMO is a state of its box. The dipole is the whole cell's, and is positive where its positive end is on top.", "in_order": [{"state": "the surface before the step", "is": "a minimum", "lengths_Å": {"H109–N122": 3.5, "O106–H109": 0.97, "Si112–N122": 1.76}, "stiff_vibrations_per_cm": [3593], "bonded_neighbours_Å": {"O106": "H109 0.97, Si82 1.63", "H109": "O106 0.97", "Si112": "O105 1.64, N122 1.76, C113 1.85, C117 1.85", "N122": "C121 1.47, C123 1.47, Si112 1.76"}, "bader_charges_e": {"O106": -1.47, "H109": 0.63, "Si112": 3.11, "N122": -1.48}, "gap_eV": {"r²SCAN+rVV10": 5.12, "HSE06-D3(BJ)": 5.95}, "band_edges_from_the_vacuum_eV": {"r²SCAN+rVV10": {"highest_filled": -6.12, "lowest_empty": -1.0}, "HSE06-D3(BJ)": {"highest_filled": -6.81, "lowest_empty": -0.86}}, "dipole_e_Å": 0.48}, {"state": "the arriving gas", "is": "a molecule of CH₄O", "lengths_Å": {"O131–H135": 0.96}, "stiff_vibrations_per_cm": [1361, 3832], "bonded_neighbours_Å": {"O131": "H135 0.96, C130 1.42", "H135": "O131 0.96"}, "bader_charges_e": {"O131": -1.11, "H135": 0.56}, "homo_lumo_gap_eV": {"r²SCAN+rVV10": 6.43, "HSE06-D3(BJ)": 7.07}}, {"state": "the adsorbed complex", "is": "a minimum off the path, the lowest that was found with the gas whole, which may lie at another site", "energy_eV": -0.81, "lengths_Å": {"O131–H135": 0.99, "O131–H104": 1.71, "H135–O98": 1.71}, "stiff_vibrations_per_cm": [1468, 3288, 3685], "bonded_neighbours_Å": {"O98": "H102 1.04, Si74 1.62", "H104": "O100 0.98", "O131": "H135 0.99, C130 1.43", "H135": "O131 0.99"}, "bader_charges_e": {"O98": -1.51, "H104": 0.64, "O131": -1.2, "H135": 0.64, "sum over the atoms from the gas": 0.01}, "gap_eV": {"r²SCAN+rVV10": 5.27, "HSE06-D3(BJ)": 6.04}, "dipole_e_Å": 0.61}, {"state": "the path's start", "is": "a minimum", "energy_eV": -0.42, "lengths_Å": {"Si112–O131": 6.49, "H135–O106": 2.02, "H109–N122": 1.8, "O131–H135": 0.97, "O106–H109": 1.0, "Si112–N122": 1.77}}, {"state": "saddle 1", "is": "a saddle", "energy_eV": -0.25, "lengths_Å": {"Si112–O131": 6.08, "H135–O106": 1.77, "H109–N122": 1.26, "O131–H135": 0.99, "O106–H109": 1.26, "Si112–N122": 1.83}, "angles_deg": {"H135–O131–Si112": 28, "N122–Si112–O131": 19, "O131–H135–O106": 171, "H109–O106–H135": 121, "O106–H109–N122": 163, "Si112–N122–H109": 121}, "imaginary_wavenumber_per_cm": 718, "stiff_vibrations_per_cm": [1491, 1510, 1540, 3299], "bonded_neighbours_Å": {"O106": "Si82 1.60", "H109": "N122 1.26", "Si112": "O105 1.64, N122 1.83, C113 1.85, C117 1.85", "N122": "H109 1.26, C123 1.49, C121 1.49, Si112 1.83", "O131": "H135 0.99, C130 1.43", "H135": "O131 0.99"}, "bader_charges_e": {"O106": -1.54, "H109": 0.57, "Si112": 3.09, "N122": -1.41, "O131": -1.19, "H135": 0.62}, "gap_eV": {"r²SCAN+rVV10": 5.95, "HSE06-D3(BJ)": 6.88}, "dipole_e_Å": 0.73}, {"state": "intermediate 1", "is": "a minimum", "energy_eV": -0.29, "lengths_Å": {"Si112–O131": 6.07, "H135–O106": 1.67, "H109–N122": 1.09, "O131–H135": 1.0, "O106–H109": 1.58, "Si112–N122": 1.86}}, {"state": "intermediate 2", "is": "a minimum", "energy_eV": -0.26, "lengths_Å": {"Si112–O131": 3.73, "H135–O106": 1.45, "H109–N122": 1.1, "O131–H135": 1.05, "O106–H109": 3.54, "Si112–N122": 1.84}}, {"state": "saddle 2", "is": "a saddle", "energy_eV": 0.38, "lengths_Å": {"Si112–O131": 2.06, "H135–O106": 1.2, "H109–N122": 1.03, "O131–H135": 1.24, "O106–H109": 3.02, "Si112–N122": 1.9}, "angles_deg": {"H135–O131–Si112": 142, "N122–Si112–O131": 80, "O131–H135–O106": 176, "H109–O106–H135": 47, "O106–H109–N122": 137, "Si112–N122–H109": 105}, "imaginary_wavenumber_per_cm": 540, "stiff_vibrations_per_cm": [1348, 1454, 1598, 3279], "bonded_neighbours_Å": {"O106": "H135 1.20, Si82 1.60", "H109": "N122 1.03", "Si112": "O105 1.66, O131 2.06, C113 1.89, C117 1.90, N122 1.90", "N122": "H109 1.03, C121 1.48, C123 1.49, Si112 1.90", "O131": "H135 1.24, C130 1.43, Si112 2.06", "H135": "O106 1.20, O131 1.24"}, "bader_charges_e": {"O106": -1.54, "H109": 0.47, "Si112": 3.11, "N122": -1.31, "O131": -1.28, "H135": 0.64}, "gap_eV": {"r²SCAN+rVV10": 5.01, "HSE06-D3(BJ)": 5.87}, "dipole_e_Å": 0.57}, {"state": "the path's end", "is": "a minimum", "energy_eV": 0.27, "lengths_Å": {"Si112–O131": 1.84, "H135–O106": 1.0, "H109–N122": 1.02, "O131–H135": 1.74, "O106–H109": 3.16, "Si112–N122": 1.96}, "stiff_vibrations_per_cm": [1312, 1431, 3099, 3421], "bonded_neighbours_Å": {"O106": "H135 1.00, Si82 1.63", "H109": "N122 1.02", "Si112": "O105 1.69, O131 1.84, C113 1.90, C117 1.92, N122 1.96", "N122": "H109 1.02, C121 1.48, C123 1.48, Si112 1.96", "O131": "C130 1.42, Si112 1.84", "H135": "O106 1.00"}, "bader_charges_e": {"O106": -1.51, "H109": 0.45, "Si112": 3.12, "N122": -1.26, "O131": -1.35, "H135": 0.65}, "gap_eV": {"r²SCAN+rVV10": 4.4, "HSE06-D3(BJ)": 5.21}, "dipole_e_Å": 0.34}, {"state": "the surface after the step", "is": "a minimum", "lengths_Å": {"Si112–O131": 1.67, "H135–O106": 0.98, "O131–H135": 1.83}, "stiff_vibrations_per_cm": [3405], "bonded_neighbours_Å": {"O106": "H135 0.98, Si82 1.63", "Si112": "O105 1.65, O131 1.67, C117 1.84, C113 1.85", "O131": "C130 1.44, Si112 1.67", "H135": "O106 0.98"}, "bader_charges_e": {"O106": -1.49, "Si112": 3.14, "O131": -1.41, "H135": 0.65}, "gap_eV": {"r²SCAN+rVV10": 6.05, "HSE06-D3(BJ)": 6.91}, "band_edges_from_the_vacuum_eV": {"r²SCAN+rVV10": {"highest_filled": -7.31, "lowest_empty": -1.25}, "HSE06-D3(BJ)": {"highest_filled": -8.0, "lowest_empty": -1.09}}, "dipole_e_Å": 0.22}, {"state": "the leaving gas", "is": "a molecule of C₂H₇N", "lengths_Å": {"H109–N122": 1.01}, "stiff_vibrations_per_cm": [1477, 3517], "bonded_neighbours_Å": {"H109": "N122 1.01", "N122": "H109 1.01, C121 1.45, C123 1.45"}, "bader_charges_e": {"H109": 0.34, "N122": -1.03}, "homo_lumo_gap_eV": {"r²SCAN+rVV10": 5.15, "HSE06-D3(BJ)": 5.61}}]}, "structures": {"about": "Positions in Å of the reacting groups and the atoms that hold them, with the vacuum along +z. The slab is periodic in its plane, so two bonded atoms may be printed a cell apart. The minima and saddles are r²SCAN+rVV10's.", "the path's start": "Si82 3.50 2.63 12.81; O105 6.90 -0.73 14.41; O106 3.28 2.01 14.29; H109 4.04 1.54 14.74; Si112 6.79 0.26 15.73; C113 7.80 1.80 15.50; C117 7.37 -0.75 17.17; C121 4.96 1.94 16.86; N122 5.11 0.77 15.98; C123 4.25 -0.32 16.46; H124 5.49 2.80 16.45; H125 5.34 1.75 17.88; H126 3.91 2.19 16.95; H127 4.41 -1.22 15.87; H128 3.20 -0.04 16.37; H129 4.44 -0.55 17.52; C130 2.57 5.05 15.45; O131 1.53 4.06 15.47; H132 2.94 5.22 14.43; H133 2.14 5.98 15.82; H134 3.40 4.75 16.09; H135 1.91 3.24 15.12", "saddle 1": "Si82 3.49 2.60 12.82; O105 6.82 -0.66 14.41; O106 3.30 1.87 14.23; H109 4.20 1.31 14.91; Si112 6.65 0.42 15.64; C113 7.51 2.02 15.30; C117 7.22 -0.44 17.17; C121 4.74 2.00 16.79; N122 4.89 0.85 15.87; C123 4.11 -0.30 16.39; H124 5.14 2.90 16.33; H125 5.24 1.81 17.75; H126 3.68 2.15 16.98; H127 4.31 -1.19 15.80; H128 3.05 -0.07 16.32; H129 4.36 -0.48 17.44; C130 2.16 4.67 15.60; O131 1.40 3.48 15.37; H132 2.62 5.04 14.67; H133 1.49 5.43 15.98; H134 2.95 4.49 16.34; H135 2.04 2.82 15.01", "saddle 2": "Si82 3.42 2.54 12.79; O105 6.94 -0.93 14.35; O106 3.34 1.62 14.10; H109 4.12 -1.08 15.19; Si112 6.38 -0.80 15.90; C113 6.98 0.28 17.33; C117 7.23 -2.38 16.53; C121 3.88 -0.92 17.21; N122 4.59 -1.45 16.03; C123 4.42 -2.92 15.91; H124 3.96 0.17 17.22; H125 4.34 -1.33 18.11; H126 2.83 -1.22 17.17; H127 4.96 -3.28 15.04; H128 3.36 -3.13 15.79; H129 4.80 -3.41 16.80; C130 6.19 1.99 15.07; O131 5.34 0.86 15.28; H132 7.22 1.76 15.36; H133 6.20 2.28 14.02; H134 5.85 2.85 15.66; H135 4.31 1.21 14.68", "the path's end": "Si82 3.43 2.60 12.78; O105 7.01 -0.97 14.36; O106 3.24 1.80 14.18; H109 4.10 -0.99 15.40; Si112 6.42 -0.74 15.93; C113 7.22 0.25 17.35; C117 7.21 -2.39 16.52; C121 4.01 -0.93 17.44; N122 4.60 -1.42 16.17; C123 4.38 -2.87 16.01; H124 4.12 0.15 17.48; H125 4.54 -1.38 18.27; H126 2.95 -1.20 17.49; H127 4.86 -3.21 15.09; H128 3.31 -3.07 15.95; H129 4.81 -3.41 16.85; C130 6.23 1.90 15.13; O131 5.46 0.73 15.38; H132 7.28 1.77 15.39; H133 6.19 2.17 14.08; H134 5.84 2.74 15.72; H135 4.03 1.39 14.63"}, "notes_on_the_results": {"doubts": ["The products apart lie below the path's end, so the surface or the molecule has rearranged, and the desorption energy is no plain binding energy.", "At the path's end what is to leave is still bonded to an overfull atom (Si112–N122). No sound way on from there was found, so a higher saddle may follow."]}, "run_times": ["search for the lowest product with the learned potential PET-MAD and D3(BJ), 2 runs (135 to 139 atoms): 724 to 748 s each on 16 vCPUs (AMD EPYC, Intel Xeon).", "first guesses at the step's saddles with the learned potential PET-MAD and D3(BJ), 2 runs (135 to 139 atoms): 414 to 473 s each on 16 vCPUs (AMD EPYC).", "relaxations with a learned potential, and not DFT, 3 runs (125 to 135 atoms): 36 to 60 s each on one shared H100.", "checks of the proposed structures with the learned potential PET-MAD and D3(BJ), 3 runs (135 to 139 atoms): 62 to 349 s each on 8 vCPUs (AMD EPYC).", "r²SCAN+rVV10 relaxation in our DFT code, with the learned potential PET-MAD choosing the steps, 17 runs (112 to 135 atoms): 32 to 263 s each on 16 vCPUs (AMD EPYC, Intel Xeon).", "r²SCAN+rVV10 single point in our DFT code, with a search for lower electronic states, 23 runs (112 to 135 atoms): 43 to 225 s each on 16 vCPUs (AMD EPYC, AMD EPYC 9755, Intel Xeon).", "r²SCAN+rVV10 relaxation of a molecule in our DFT code, with the learned potential PET-MAD choosing the steps, 4 runs (6 to 27 atoms): 16 to 42 s each on 8 vCPUs (AMD EPYC, Intel Xeon).", "r²SCAN+rVV10 single point of a molecule in our DFT code, with a search for lower electronic states, 4 runs (6 to 27 atoms): 18 to 52 s each on 8 vCPUs (AMD EPYC, Intel Xeon).", "search for the step's paths with the learned potential PET-MAD and D3(BJ) (135 atoms): 5,665 s on 16 vCPUs (Intel Xeon).", "searches for saddles and their ends with a learned potential, and not DFT, 3 runs (135 atoms): 25 to 308 s each on one shared H100.", "turning groups about their bonds, with no energies: 3 s on 4 vCPUs (AMD EPYC).", "r²SCAN+rVV10 search for saddles and their ends in our DFT code, with the learned potential PET-MAD choosing the steps, 2 runs (135 atoms): 1,537 to 2,791 s each on 16 vCPUs (AMD EPYC 9755).", "rev-vdW-DF2 single point in our DFT code, with a search for lower electronic states, 2 runs (125 to 129 atoms): 66 to 115 s each on 16 vCPUs (AMD EPYC, Intel Xeon).", "RPBE single point in our DFT code, with a search for lower electronic states, 2 runs (125 to 129 atoms): 40 to 43 s each on 16 vCPUs (AMD EPYC, Intel Xeon).", "HSE06-D3(BJ) single point in our DFT code, with a search for lower electronic states (125 atoms): 362 s on 16 vCPUs (Intel Xeon).", "ωB97M-V single point in our DFT code, with a search for lower electronic states (125 atoms): 1,017 s on 16 vCPUs (Intel Xeon).", "rev-vdW-DF2 single point of a molecule in our DFT code, with a search for lower electronic states, 2 runs (6 to 10 atoms): 13 to 16 s each on 8 vCPUs (AMD EPYC).", "RPBE single point of a molecule in our DFT code, with a search for lower electronic states, 2 runs (6 to 10 atoms): 7 s each on 8 vCPUs (AMD EPYC).", "HSE06-D3(BJ) single point of a molecule in our DFT code, with a search for lower electronic states, 2 runs (6 to 10 atoms): 14 to 19 s each on 8 vCPUs (AMD EPYC).", "ωB97M-V single point of a molecule in our DFT code, with a search for lower electronic states, 2 runs (6 to 10 atoms): 49 to 165 s each on 8 vCPUs (AMD EPYC, Intel Xeon).", "HSE06-D3(BJ) single point in our DFT code, with a search for lower electronic states (129 atoms): 14 s on one H200.", "ωB97M-V single point in our DFT code, with a search for lower electronic states (129 atoms): 25 s on one H200.", "rev-vdW-DF2 single points on 5 structures in our DFT code, with a search for lower electronic states (135 atoms): 506 s on 16 vCPUs (Intel Xeon).", "RPBE single points on 5 structures in our DFT code, with a search for lower electronic states (135 atoms): 199 s on 16 vCPUs (Intel Xeon).", "HSE06-D3(BJ) single points on 5 structures in our DFT code, with a search for lower electronic states (135 atoms): 913 s on 16 vCPUs (AMD EPYC).", "ωB97M-V single points on 5 structures in our DFT code, with a search for lower electronic states (135 atoms): 6,666 s on 16 vCPUs (Intel Xeon).", "r²SCAN+rVV10 force constants by finite differences in our DFT code, 6 runs (125 to 135 atoms): 717 to 1,258 s each on 16 vCPUs (AMD EPYC, Intel Xeon).", "r²SCAN+rVV10 force constants by finite differences in our DFT code, 2 runs (6 to 10 atoms): 57 to 103 s each on 8 vCPUs (AMD EPYC, AMD EPYC 9755).", "single points of a molecule or a capped cluster in HSE06-D3(BJ), ωB97M-V, r²SCAN+rVV10, in a triple-zeta basis, in our DFT code, 8 runs (6 to 32 atoms): 5 to 39 s each on 8 vCPUs (AMD EPYC, Intel Xeon).", "CCSD(T) of a molecule or a capped cluster in a triple-zeta basis, with MP2 in a quadruple-zeta one, in our DFT code, 2 runs (22 to 26 atoms): 149 to 233 s each on 16 vCPUs (AMD EPYC, Intel Xeon).", "CCSD(T) of a molecule or a capped cluster in a triple-zeta basis, with MP2 in a quadruple-zeta one, in our DFT code, 2 runs (6 to 10 atoms): 14 to 22 s each on 8 vCPUs (AMD EPYC, Intel Xeon).", "CCSD(T) of a molecule or a capped cluster in a triple-zeta basis, with MP2 in a quadruple-zeta one, in our DFT code, 4 runs (32 atoms): 232 to 367 s each on 32 vCPUs (AMD EPYC 9755)."]}